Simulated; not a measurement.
{"formula": "Ba8Pt3P", "space_group": "R-3m", "property": "electric field gradients and quadrupole couplings", "method": {"name": "r²SCAN+rVV10", "program": "dft", "known_error": "In our tests on 74 crystals, 83 quadrupole couplings of various elements lay typically 10% from the measured ones, and within 25% four times in five, though small ones can be far off."}, "notes": ["The gradients are for atoms at rest. Vzz is the tensor's principal value of largest size. A coupling is the size of eQVzz/h, for the isotope's tabulated quadrupole moment Q (Stone, IAEA, INDC(NDS)-0833, 2021). A site's number counts its element's sites in the structure's order.", "Spin–orbit coupling is left out, which can move the gradients at and beside Pt. In our tests it moved some heavy elements' by next to nothing, and Bi's in Bi₂Se₃ by over half."], "caution": "Some of these results are doubtful; see the notes after them.", "structure": {"cell": {"a": 9.194, "c": 22.523}, "sites": [["Ba", "6c", 0, 0, 0.2426], ["Ba", "18h", 0.1659, 0.8341, 0.0933], ["Pt", "9d", 0.5, 0, 0.5], ["P", "3b", 0, 0, 0.5]], "relaxed_in": "r²SCAN+rVV10", "starting_structure": "a calculated one from the Alexandria database"}, "values": {"sites": {"Ba1": {"Vzz_1e21_V_per_m2": 0.5, "asymmetry": 0.0, "Vzz_axis": "along c", "isotope": "137Ba", "quadrupole_coupling_size_MHz": 2.88, "highest_NQR_line_MHz": 1.44}, "Ba2": {"Vzz_1e21_V_per_m2": -8.06, "asymmetry": 0.1, "Vzz_axis": "towards a neighbouring P", "isotope": "137Ba", "quadrupole_coupling_size_MHz": 46.0, "highest_NQR_line_MHz": 23.0}, "Pt": {"Vzz_1e21_V_per_m2": null}, "P": {"Vzz_1e21_V_per_m2": 1.24, "asymmetry": 0.0}}}, "ground_state": {"method": "r²SCAN+rVV10", "program": "dft", "energy_above_hull_meV_per_atom": 45, "magnetic_order": "none"}, "notes_on_the_results": {"notes": ["In 10²¹ V/m², Vzz comes out as −5.03 (asymmetry 0.11) at Pt. That isn't given as a value, since it's what is left of large parts that cancel, on which our codes have disagreed.", "At Ba1, a coarser mesh of k-points changes the gradient by 12%.", "At P, a coarser mesh of k-points may change the gradient by up to a quarter, or by 0.04 × 10²¹ V/m² where it is small."]}, "run_times": {"this_property": ["r²SCAN+rVV10 single point with electric field gradients, 2 runs (12 atoms): 20 s (7×7×7 k-mesh) and 20 s (6×6×6 k-mesh) on 16 vCPUs (AMD EPYC)."]}}